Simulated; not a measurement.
{"formula": "CsBaVS4", "space_group": "Pnma", "property": "infrared spectrum", "method": {"name": "r²SCAN+rVV10, from the harmonic vibrations at Γ and the Born charges, with the response to a field in r²SCAN", "program": "dft", "known_error": "In our tests of r²SCAN on 200 measured infrared and Raman lines of 41 crystals, half of the frequencies were within 1.6% and nine in ten within 7%, soft ones worst, but no intensity was compared with a measurement."}, "notes": ["By symmetry, the optical modes are 13Ag + 8B1g + 13B2g + 8B3g, seen in Raman spectra alone; 12B1u + 7B2u + 12B3u, seen in infrared spectra alone; and 8Au, seen in neither.", "Only a few kinds of bond are examined in naming a mode's motion, so it may also stretch others.", "The lines are at their harmonic, transverse frequencies. Stability away from Γ wasn't calculated. Intensities are areas, averaged over directions and for a mole of the formula as it's written. A relative one has the largest as 100, and is null where symmetry forbids the line. Brackets give the direction of the field that is absorbed. Only the main shares of the kinetic energy are given.", "The remaining notes are on the crystal's structure and ground state.", "The gap in r²SCAN+rVV10 is typically 20 to 30% too narrow, by our tests."], "values": {"infrared_active_lines": 31, "strongest_line_cm-1": 491, "its_intensity_km_per_mol": 461, "total_intensity_km_per_mol": 1618, "highest_polar_longitudinal_frequency_cm-1": 530, "lines": [{"frequency_cm-1": 35, "symmetry": "B3g", "relative_intensity": null, "raman_active": true, "kinetic_energy": "Ba 58%, Cs 18%, S 17%"}, {"frequency_cm-1": 38, "symmetry": "Au", "relative_intensity": null, "raman_active": false, "kinetic_energy": "Cs 72%, S 25%"}, {"frequency_cm-1": 41, "symmetry": "B2g", "relative_intensity": null, "raman_active": true, "kinetic_energy": "Cs 96%"}, {"frequency_cm-1": 42, "symmetry": "B3u (∥ a)", "relative_intensity": 2, "raman_active": false, "kinetic_energy": "Cs 80%"}, {"frequency_cm-1": 42, "symmetry": "Ag", "relative_intensity": null, "raman_active": true, "kinetic_energy": "Cs 98%"}, {"frequency_cm-1": 42, "symmetry": "B1u (∥ c)", "relative_intensity": 0, "raman_active": false, "kinetic_energy": "Cs 88%"}, {"frequency_cm-1": 44, "symmetry": "B1g", "relative_intensity": null, "raman_active": true, "kinetic_energy": "Cs 69%, S 21%"}, {"frequency_cm-1": 47, "symmetry": "Ag", "relative_intensity": null, "raman_active": true, "kinetic_energy": "Ba 45%, S 36%"}, {"frequency_cm-1": 51, "symmetry": "B2u (∥ b)", "relative_intensity": 10, "raman_active": false, "kinetic_energy": "Ba 47%, S 45%"}, {"frequency_cm-1": 53, "symmetry": "Au", "relative_intensity": null, "raman_active": false, "kinetic_energy": "Ba 49%, S 37%"}, {"frequency_cm-1": 56, "symmetry": "B3g", "relative_intensity": null, "raman_active": true, "kinetic_energy": "Cs 60%, Ba 25%"}, {"frequency_cm-1": 57, "symmetry": "B2g", "relative_intensity": null, "raman_active": true, "kinetic_energy": "Cs 63%, S 18%"}, {"frequency_cm-1": 58, "symmetry": "B1g", "relative_intensity": null, "raman_active": true, "kinetic_energy": "Ba 73%"}, {"frequency_cm-1": 60, "symmetry": "B1u (∥ c)", "relative_intensity": 0, "raman_active": false, "kinetic_energy": "Ba 44%, S 26%, Cs 20%"}, {"frequency_cm-1": 61, "symmetry": "Ag", "relative_intensity": null, "raman_active": true, "kinetic_energy": "Ba 34%, Cs 31%, S 23%"}, {"frequency_cm-1": 62, "symmetry": "B2u (∥ b)", "relative_intensity": 4, "raman_active": false, "kinetic_energy": "Cs 51%, S 37%"}, {"frequency_cm-1": 63, "symmetry": "B3u (∥ a)", "relative_intensity": 0, "raman_active": false, "kinetic_energy": "Cs 64%, Ba 22%"}, {"frequency_cm-1": 69, "symmetry": "Ag", "relative_intensity": null, "raman_active": true, "kinetic_energy": "Cs 56%, Ba 29%"}, {"frequency_cm-1": 71, "symmetry": "Au", "relative_intensity": null, "raman_active": false, "kinetic_energy": "Ba 47%, S 46%"}, {"frequency_cm-1": 73, "symmetry": "B2g", "relative_intensity": null, "raman_active": true, "kinetic_energy": "Ba 51%, Cs 27%, S 18%"}, {"frequency_cm-1": 73, "symmetry": "B3g", "relative_intensity": null, "raman_active": true, "kinetic_energy": "S 83%"}, {"frequency_cm-1": 77, "symmetry": "B1u (∥ c)", "relative_intensity": 0, "raman_active": false, "kinetic_energy": "Cs 56%, Ba 28%"}, {"frequency_cm-1": 82, "symmetry": "B1g", "relative_intensity": null, "raman_active": true, "kinetic_energy": "S 70%, V 15%", "motion": "shifts VS₄ groups"}, {"frequency_cm-1": 90, "symmetry": "B3u (∥ a)", "relative_intensity": 10, "raman_active": false, "kinetic_energy": "S 50%, Cs 20%, Ba 16%"}, {"frequency_cm-1": 95, "symmetry": "B2g", "relative_intensity": null, "raman_active": true, "kinetic_energy": "Ba 59%, S 23%"}, {"frequency_cm-1": 95, "symmetry": "B3u (∥ a)", "relative_intensity": 0, "raman_active": false, "kinetic_energy": "Ba 59%, S 26%"}, {"frequency_cm-1": 97, "symmetry": "Ag", "relative_intensity": null, "raman_active": true, "kinetic_energy": "Ba 44%, S 38%, V 15%"}, {"frequency_cm-1": 98, "symmetry": "B3g", "relative_intensity": null, "raman_active": true, "kinetic_energy": "S 74%, Cs 16%", "motion": "turns VS₄ groups"}, {"frequency_cm-1": 98, "symmetry": "B2u (∥ b)", "relative_intensity": 0, "raman_active": false, "kinetic_energy": "S 90%", "motion": "turns VS₄ groups"}, {"frequency_cm-1": 100, "symmetry": "Au", "relative_intensity": null, "raman_active": false, "kinetic_energy": "S 80%, Cs 19%", "motion": "turns VS₄ groups"}, {"frequency_cm-1": 106, "symmetry": "B2g", "relative_intensity": null, "raman_active": true, "kinetic_energy": "S 44%, Ba 41%"}, {"frequency_cm-1": 108, "symmetry": "B1u (∥ c)", "relative_intensity": 12, "raman_active": false, "kinetic_energy": "S 53%, Ba 32%"}, {"frequency_cm-1": 110, "symmetry": "B1g", "relative_intensity": null, "raman_active": true, "kinetic_energy": "S 76%, Cs 18%", "motion": "turns VS₄ groups"}, {"frequency_cm-1": 117, "symmetry": "Ag", "relative_intensity": null, "raman_active": true, "kinetic_energy": "S 64%, Ba 19%, V 16%", "motion": "shifts VS₄ groups"}, {"frequency_cm-1": 123, "symmetry": "B2g", "relative_intensity": null, "raman_active": true, "kinetic_energy": "S 73%, V 25%", "motion": "shifts VS₄ groups"}, {"frequency_cm-1": 123, "symmetry": "B2u (∥ b)", "relative_intensity": 15, "raman_active": false, "kinetic_energy": "S 71%"}, {"frequency_cm-1": 125, "symmetry": "Au", "relative_intensity": null, "raman_active": false, "kinetic_energy": "S 80%", "motion": "turns VS₄ groups"}, {"frequency_cm-1": 125, "symmetry": "B1g", "relative_intensity": null, "raman_active": true, "kinetic_energy": "S 89%", "motion": "turns VS₄ groups"}, {"frequency_cm-1": 127, "symmetry": "B3u (∥ a)", "relative_intensity": 1, "raman_active": false, "kinetic_energy": "S 62%, Ba 23%"}, {"frequency_cm-1": 127, "symmetry": "B3g", "relative_intensity": null, "raman_active": true, "kinetic_energy": "S 80%", "motion": "turns VS₄ groups"}, {"frequency_cm-1": 131, "symmetry": "B1u (∥ c)", "relative_intensity": 6, "raman_active": false, "kinetic_energy": "S 76%, Ba 17%", "motion": "turns VS₄ groups"}, {"frequency_cm-1": 133, "symmetry": "B2g", "relative_intensity": null, "raman_active": true, "kinetic_energy": "S 57%, Ba 28%, V 15%"}, {"frequency_cm-1": 136, "symmetry": "B3u (∥ a)", "relative_intensity": 20, "raman_active": false, "kinetic_energy": "S 50%, Ba 37%"}, {"frequency_cm-1": 137, "symmetry": "B1u (∥ c)", "relative_intensity": 11, "raman_active": false, "kinetic_energy": "S 42%, Ba 35%, V 22%"}, {"frequency_cm-1": 145, "symmetry": "Ag", "relative_intensity": null, "raman_active": true, "kinetic_energy": "S 70%, Ba 24%", "motion": "turns VS₄ groups"}, {"frequency_cm-1": 187, "symmetry": "Au", "relative_intensity": null, "raman_active": false, "kinetic_energy": "S 98%", "motion": "bends VS₄ groups"}, {"frequency_cm-1": 190, "symmetry": "B1g", "relative_intensity": null, "raman_active": true, "kinetic_energy": "S 99%", "motion": "bends VS₄ groups"}, {"frequency_cm-1": 190, "symmetry": "B2u (∥ b)", "relative_intensity": 3, "raman_active": false, "kinetic_energy": "S 95%", "motion": "bends VS₄ groups"}, {"frequency_cm-1": 191, "symmetry": "B3g", "relative_intensity": null, "raman_active": true, "kinetic_energy": "S 98%", "motion": "bends VS₄ groups"}, {"frequency_cm-1": 195, "symmetry": "Ag", "relative_intensity": null, "raman_active": true, "kinetic_energy": "S 96%", "motion": "bends VS₄ groups"}, {"frequency_cm-1": 196, "symmetry": "B2g", "relative_intensity": null, "raman_active": true, "kinetic_energy": "S 94%", "motion": "bends VS₄ groups"}, {"frequency_cm-1": 197, "symmetry": "B3u (∥ a)", "relative_intensity": 2, "raman_active": false, "kinetic_energy": "S 94%", "motion": "bends VS₄ groups"}, {"frequency_cm-1": 199, "symmetry": "B2u (∥ b)", "relative_intensity": 0, "raman_active": false, "kinetic_energy": "S 85%", "motion": "bends VS₄ groups"}, {"frequency_cm-1": 200, "symmetry": "Au", "relative_intensity": null, "raman_active": false, "kinetic_energy": "S 85%", "motion": "bends VS₄ groups"}, {"frequency_cm-1": 200, "symmetry": "B1g", "relative_intensity": null, "raman_active": true, "kinetic_energy": "S 84%", "motion": "bends VS₄ groups"}, {"frequency_cm-1": 201, "symmetry": "B1u (∥ c)", "relative_intensity": 0, "raman_active": false, "kinetic_energy": "S 93%", "motion": "bends VS₄ groups"}, {"frequency_cm-1": 204, "symmetry": "B3g", "relative_intensity": null, "raman_active": true, "kinetic_energy": "S 84%, V 15%", "motion": "bends VS₄ groups"}, {"frequency_cm-1": 205, "symmetry": "B1u (∥ c)", "relative_intensity": 0, "raman_active": false, "kinetic_energy": "S 82%, V 17%", "motion": "bends VS₄ groups"}, {"frequency_cm-1": 207, "symmetry": "Ag", "relative_intensity": null, "raman_active": true, "kinetic_energy": "S 83%, V 16%", "motion": "bends VS₄ groups"}, {"frequency_cm-1": 208, "symmetry": "B3u (∥ a)", "relative_intensity": 0, "raman_active": false, "kinetic_energy": "S 85%", "motion": "bends VS₄ groups"}, {"frequency_cm-1": 209, "symmetry": "B2g", "relative_intensity": null, "raman_active": true, "kinetic_energy": "S 84%, V 16%", "motion": "bends VS₄ groups"}, {"frequency_cm-1": 228, "symmetry": "Ag", "relative_intensity": null, "raman_active": true, "kinetic_energy": "S 85%", "motion": "bends VS₄ groups"}, {"frequency_cm-1": 229, "symmetry": "B1u (∥ c)", "relative_intensity": 3, "raman_active": false, "kinetic_energy": "S 86%", "motion": "bends VS₄ groups"}, {"frequency_cm-1": 233, "symmetry": "B3u (∥ a)", "relative_intensity": 1, "raman_active": false, "kinetic_energy": "S 87%", "motion": "bends VS₄ groups"}, {"frequency_cm-1": 235, "symmetry": "B2g", "relative_intensity": null, "raman_active": true, "kinetic_energy": "S 89%", "motion": "bends VS₄ groups"}, {"frequency_cm-1": 427, "symmetry": "B2g", "relative_intensity": null, "raman_active": true, "kinetic_energy": "S 100%", "motion": "stretches V–S symmetrically"}, {"frequency_cm-1": 428, "symmetry": "B3u (∥ a)", "relative_intensity": 1, "raman_active": false, "kinetic_energy": "S 100%", "motion": "stretches V–S symmetrically"}, {"frequency_cm-1": 428, "symmetry": "Ag", "relative_intensity": null, "raman_active": true, "kinetic_energy": "S 99%", "motion": "stretches V–S symmetrically"}, {"frequency_cm-1": 428, "symmetry": "B1u (∥ c)", "relative_intensity": 0, "raman_active": false, "kinetic_energy": "S 100%", "motion": "stretches V–S symmetrically"}, {"frequency_cm-1": 487, "symmetry": "B1g", "relative_intensity": null, "raman_active": true, "kinetic_energy": "V 51%, S 49%", "motion": "stretches V–S antisymmetrically"}, {"frequency_cm-1": 488, "symmetry": "Au", "relative_intensity": null, "raman_active": false, "kinetic_energy": "V 51%, S 49%", "motion": "stretches V–S antisymmetrically"}, {"frequency_cm-1": 490, "symmetry": "Ag", "relative_intensity": null, "raman_active": true, "kinetic_energy": "V 51%, S 49%", "motion": "stretches V–S antisymmetrically"}, {"frequency_cm-1": 491, "symmetry": "B2u (∥ b)", "relative_intensity": 100, "raman_active": false, "kinetic_energy": "V 51%, S 49%", "motion": "stretches V–S antisymmetrically"}, {"frequency_cm-1": 492, "symmetry": "B3g", "relative_intensity": null, "raman_active": true, "kinetic_energy": "V 51%, S 49%", "motion": "stretches V–S antisymmetrically"}, {"frequency_cm-1": 498, "symmetry": "B3u (∥ a)", "relative_intensity": 37, "raman_active": false, "kinetic_energy": "V 51%, S 49%", "motion": "stretches V–S antisymmetrically"}, {"frequency_cm-1": 502, "symmetry": "B1u (∥ c)", "relative_intensity": 26, "raman_active": false, "kinetic_energy": "S 50%, V 50%", "motion": "stretches V–S antisymmetrically"}, {"frequency_cm-1": 503, "symmetry": "B2g", "relative_intensity": null, "raman_active": true, "kinetic_energy": "V 51%, S 49%", "motion": "stretches V–S antisymmetrically"}, {"frequency_cm-1": 508, "symmetry": "B1u (∥ c)", "relative_intensity": 50, "raman_active": false, "kinetic_energy": "V 53%, S 47%", "motion": "stretches V–S antisymmetrically"}, {"frequency_cm-1": 512, "symmetry": "Ag", "relative_intensity": null, "raman_active": true, "kinetic_energy": "V 53%, S 47%", "motion": "stretches V–S antisymmetrically"}, {"frequency_cm-1": 518, "symmetry": "B3u (∥ a)", "relative_intensity": 35, "raman_active": false, "kinetic_energy": "V 51%, S 49%", "motion": "stretches V–S antisymmetrically"}, {"frequency_cm-1": 527, "symmetry": "B2g", "relative_intensity": null, "raman_active": true, "kinetic_energy": "V 50%, S 49%", "motion": "stretches V–S antisymmetrically"}]}, "structure": {"cell": {"a": 11.838, "b": 6.819, "c": 10.017}, "sites": [["Cs", "4c", 0.0657, 0.25, 0.1313], ["Ba", "4c", 0.1524, 0.25, 0.5941], ["V", "4c", 0.3289, 0.25, 0.8802], ["S", "4c", 0.4203, 0.25, 0.0647], ["S", "4c", 0.4395, 0.25, 0.7103], ["S", "8d", 0.2226, -0.0021, 0.8662]], "relaxed_in": "r²SCAN+rVV10", "starting_structure": "a calculated one from the Materials Project"}, "ground_state": {"method": "r²SCAN+rVV10", "program": "dft", "energy_above_hull_meV_per_atom": 0, "magnetic_order": "none"}, "notes_on_the_results": {"notes": ["The Born charges, as means over directions and each element's atoms, are 1.46 for Cs, 2.47 for Ba, 2.26 for V and −1.55 for S. A line's dipole needn't follow from the mean Born charges, since their principal values run from −2.81 to −0.67 for S."]}, "run_times": {"this_property": ["r²SCAN+rVV10 finite-difference Γ-point phonons with their ground state (28 atoms, 24 k-points): 3.6 min on 16 vCPUs (AMD EPYC).", "r²SCAN DFPT permittivity and Born charges with their ground state (28 atoms, 24 k-points, further k-points of its own for the field's response): 52 s on 16 vCPUs (Intel Xeon).", "Together these used 71 vCPU-minutes."]}}